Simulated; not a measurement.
{"formula": "NaTl2HgCl5", "space_group": "Cmc2_1", "property": "orbital make-up of the electronic states", "method": {"name": "r²SCAN+rVV10, with Löwdin's projections of the states", "program": "our DFT code", "known_error": "In our tests on 61 crystals, our DFT code and VASP agreed within 0.05 eV on a centre and 1 point on a share nine times in ten, but another choice of orbitals often changes a share by 10 to 60% of itself, and typically moves a centre by 0.1 eV, or by 0.3 for an early metal's d and 0.7 for a metal's p."}, "notes": ["Our DFT code projects the states on free atoms' orbitals, made orthogonal by Löwdin's method, and our own script averages over energy, so counts and shares are approximate.", "A shell's centre is the mean energy of the middle 80% of its filled states, over all its element's atoms, and its marks are the means around their 10% and 90% points. Its count includes its share of the bonds, so a formally empty shell has one too.", "Energies are from the valence-band top, and states are counted down to −17 eV. A shell may have gaps between its marks, so its centre is a mean and needn't be a level. Weight in a distant band can pull a mark far out, and the centre too.", "The shares of the highest filled and the lowest empty state are means over any states that are degenerate with them. Those within 0.3 eV can differ, since a flatter band nearby can outweigh that state.", "These states are calculated without spin–orbit coupling, which would split Hg 5d and Tl 6p.", "The remaining notes are on the crystal's structure and ground state.", "Without spin–orbit coupling, the gap in r²SCAN+rVV10 of a halide of Tl or Pb is typically about 10% too narrow."], "caution": "Some of these results are doubtful; see the notes after them.", "values": {"filled_shells": {"Tl 6s": {"electrons_per_atom": 1.9, "centre_eV": -3.15, "lower_mark_eV": -4.7, "upper_mark_eV": -0.4}, "Tl 6p": {"electrons_per_atom": 0.8, "centre_eV": null, "lower_mark_eV": null, "upper_mark_eV": -1.4}, "Hg 5d": {"electrons_per_atom": 10.0, "centre_eV": -5.82, "lower_mark_eV": -6.2, "upper_mark_eV": -4.2}, "Cl 3p": {"electrons_per_atom": 5.5, "centre_eV": -2.08, "lower_mark_eV": -4.1, "upper_mark_eV": -0.9}}, "shares_within_0.3_eV_of_the_valence_band_top_percent": {"Cl 3p": 62, "Tl 6s": 34, "Tl 6p": 2, "Hg 5d": 1, "the rest": 1}, "shares_within_0.3_eV_of_the_conduction_band_bottom_percent": {"Cl 3p": 30, "Tl 6p": 10, "Tl 6s": 1, "the rest": 58}, "shares_of_the_highest_filled_state_percent": {"Cl 3p": 60, "Tl 6s": 37, "Tl 6p": 1, "Hg 5d": 1, "the rest": 1}, "shares_of_the_lowest_empty_state_percent": {"Cl 3p": 28, "Tl 6p": 16, "the rest": 56}}, "structure": {"cell": {"a": 4.157, "b": 17.402, "c": 13.507}, "sites": [["Na", "4a", 0, 0.026, 0], ["Tl", "4a", 0, 0.3591, 0.162], ["Tl", "4a", 0, 0.3992, 0.7702], ["Hg", "4a", 0, 0.2878, 0.4437], ["Cl", "4a", 0, 0.0116, 0.6854], ["Cl", "4a", 0, 0.1397, 0.4596], ["Cl", "4a", 0, 0.1829, 0.0732], ["Cl", "4a", 0, 0.2227, 0.8084], ["Cl", "4a", 0, 0.4341, 0.3958]], "relaxed_in": "r²SCAN+rVV10", "starting_structure": "a calculated one from the Alexandria database"}, "ground_state": {"method": "r²SCAN+rVV10", "program": "our DFT code", "energy_above_hull_meV_per_atom": 50, "magnetic_order": "none"}, "notes_on_the_results": {"notes": ["Part of Tl 6p lies far down, among the s bands, which pull its lower mark down to −14.5 eV, and can pull its centre too, which comes out at −4.96 eV, so neither is given as a value.", "The rest of the states lies in shells that aren't named, such as most elements' outer s, or in no orbital, as between the atoms. At the conduction-band bottom it is so large that the named shells are a poor description. Most metals' empty p shells aren't projected on, so their neighbours' counts and shares take in part of that weight."]}, "run_times": {"this_property": ["Our DFT code, r²SCAN+rVV10 single point with density of states (18 atoms, 108 k-points, 784-point k-mesh for the density of states): 2.7 min on 16 vCPUs (Intel Xeon)."]}}